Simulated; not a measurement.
{"formula": "Li2USn3Se6", "space_group": "C2/m", "property": "magnetic ordering temperature, exchange couplings and magnons", "method": {"name": "r²SCAN+rVV10 fit to collinear orders' energies, with a classical Monte Carlo", "program": "The DFT code and UppASD 6.0.2", "known_error": "Our tests had too few crystals with such spins to give its error."}, "notes": ["The couplings are from the energies of collinear orders, with the relaxed crystal held. 10 runs were made, in cells of up to 24 atoms. The k-meshes have 30 to 32 points.", "The Curie–Weiss temperature is much rougher than an ordering temperature, and can have the wrong sign where couplings compete.", "With the same couplings, quantum spins S would have mean-field and Curie–Weiss temperatures (S + 1)/S times as large as these classical ones.", "The remaining notes are on the crystal's structure and ground state.", "A partly filled 5f shell has several states in r²SCAN, and a calculation can end in one that is up to 0.1 eV per atom above the lowest, with another gap and another ranking of the magnetic orders.", "The ground state's moments on uranium are the spins alone, without the orbital moments that spin–orbit coupling brings. The real moments on uranium, and their order, may be quite different, or they may vanish.", "r²SCAN puts the filled 5f levels of uranium too high and the empty ones too low, so the real gap may be much wider than r²SCAN's.", "r²SCAN+rVV10 can choose the wrong magnetic order, or give one to a crystal that really has none."], "caution": "Some of these results are doubtful; see the notes after them.", "values": {"neel_temperature_K": null}, "structure": {"cell": {"a": 7.09, "b": 12.279, "c": 7.351, "beta": 108.08}, "sites": [["Li", "4g", 0, 0.3228, 0], ["U", "2a", 0, 0, 0], ["Sn", "2d", 0, 0.5, 0.5], ["Sn", "4h", 0, 0.1639, 0.5], ["Se", "4i", 0.2413, 0, 0.7504], ["Se", "8j", 0.2419, 0.1618, 0.2289]], "relaxed_in": "r²SCAN+rVV10", "starting_structure": "a calculated one from the Alexandria database"}, "ground_state": {"method": "r²SCAN+rVV10", "program": "dft", "energy_above_hull_meV_per_atom": 54, "magnetic_order": "antiferromagnetic"}, "notes_on_the_results": {"notes": ["Because of the f moments of U, none of the figures below is given as a value.", "They are fitted to E = −Σ J e·e over pairs of unit vectors, so a positive J favours parallel spins. There are 5 couplings, out to 9.4 Å, which take in those of longer bonds. They have as many terms as there are energies, so nothing tests the fit. The spins are U 2.0 μB, by the orders' net moments. Spin–orbit coupling is left out, and the functional describes the f moments of U badly, so what follows may be far from the truth.", "The chief couplings in meV, each with the first atom's number of such neighbours and how their spins lie: U–U −0.20 (4 at 7.09 Å, opposed), −0.17 (2 at 7.09 Å, parallel), −0.61 (2 at 7.35 Å, opposed), −0.88 (2 at 8.48 Å, opposed), +0.13 (4 at 9.39 Å, parallel).", "All of one atom's couplings add up to: U +3.93 meV. In such a sum each counts as positive where it favours this order. In the model, parallel spins lie 3.8 meV per spin above this order, with the structure held.", "In the model this order is stable against every small turn, so no spiral, canting or other order lies lower.", "In a classical Monte Carlo (UppASD) it orders at 11 K, against 15 K in mean field. The order's stiffness depends on distant couplings, which stand in for all longer ones, so the Monte Carlo's figure is rough. The Curie–Weiss temperature is −14 K for these classical spins.", "Magnons, by UppASD's linear spin-wave theory without anisotropy: their band is 4.5 meV wide, and long waves travel at 4.0 km/s in the fastest direction and 1.5 in the slowest. But the long waves depend too much on distant couplings for that to be given as a value.", "The remaining notes are on the crystal's structure and ground state.", "The ground state's band edges weren't searched for again with spin–orbit coupling, so its gap with that may be too wide."]}, "run_times": {"this_property": ["r²SCAN+rVV10 single point, 10 runs (24 atoms, spin-polarised): from 14 s (32 k-points) to 46 s (30 k-points) on 16 vCPUs, summing to 4.7 min.", "UppASD, classical Heisenberg Monte Carlo temperature scan with the model's ground state and spin waves (2 spins and 14 couplings per cell, supercells of some thousands of spins): 18 s on 16 vCPUs (AMD EPYC).", "Together these used 80 vCPU-minutes."]}}